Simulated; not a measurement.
{"formula": "RbKPoSe4", "space_group": "Cm", "property": "spin–orbit splittings at the band edges", "method": {"name": "r²SCAN with spin–orbit coupling", "program": "dft", "known_error": "In our tests on 11 semiconductors with no atom heavier than tellurium, r²SCAN's split-off energies were typically 5% under the measured ones (in Carrier and Wei, arXiv:cond-mat/0403409), while its gaps are usually too narrow, and its spin splittings have had only one test against measurement (Sakano et al., arXiv:1205.3005)."}, "notes": ["The bands, and so the gap, were made self-consistent with spin–orbit coupling, with no atom moved.", "Coordinates of k are in the reciprocal axes of the conventional cell.", "The remaining notes are on the crystal's structure and ground state.", "Nearly all the compounds of Po from which the hull is built are copies of like elements' compounds, so a missing competing phase is likelier than usual."], "caution": "The crystal's structure or ground state is in some doubt; see the notes after the results.", "values": {"r²SCAN_gap_without_the_coupling_eV": 1.03, "r²SCAN_gap_with_the_coupling_eV": 0.98, "valence_top_at": "Γ", "conduction_bottom_at": "near k = (1, 0.3, −0.5)", "valence_spin_splitting_meV": 0, "valence_spin_splitting_coefficient_α_eV_Å": "under 0.05", "conduction_spin_splitting_meV": 25}, "structure": {"cell": {"a": 10.792, "b": 8.523, "c": 5.313, "beta": 115.9}, "sites": [["Rb", "2a", 0, 0, 0], ["K", "2a", 0.3508, 0, 0.6491], ["Po", "2a", 0.6757, 0, 0.3229], ["Se", "4b", 0.0882, 0.2569, 0.5892], ["Se", "4b", 0.2634, 0.2541, 0.0608]], "relaxed_in": "r²SCAN+rVV10", "starting_structure": "a guess, made by putting other elements into another crystal's structure, with its cell estimated from like compounds, by learned potentials and a fit to DFT's volumes"}, "ground_state": {"method": "r²SCAN+rVV10", "program": "dft", "energy_above_hull_meV_per_atom": 3, "magnetic_order": "none"}, "notes_on_the_results": {"notes": ["Without the coupling, neither edge is a threefold level that lies clear of the other bands, so no split-off energy is given.", "Spins at the valence edge: the band's two branches lie within 1 meV of each other. Near Γ they have no splitting that is linear in k, or one with a coefficient under 0.05 eV Å. The fit gives about 0.018, which is too small to be resolved here.", "Spins at the conduction edge: the band's two branches lie 25 meV apart, with their spins roughly along [3 0 1]. The edge is a valley away from the k-points at which time reversal makes them meet, so it has no linear coefficient. Of such points the band comes nearest to the edge at the zone-boundary point k = (1, 0, −0.5), 24 meV higher, near which its branches part by 2αk, with α of 0.10 eV Å along [0 1 0] and next to nothing across it.", "The remaining notes are on the crystal's structure and ground state.", "Spin–orbit coupling narrows the gap in r²SCAN+rVV10 little, if at all. In our tests on such compounds of Pb, Bi or Po, that gap was typically 20 to 30% narrower than HSE06's, which may itself be too wide."]}, "run_times": {"this_property": ["r²SCAN single point, 2 runs (7 atoms): 16 s (45 k-points) and 41 s (180 k-points) on 4 vCPUs (Intel Xeon).", "r²SCAN single point with band energies, 2 runs (7 atoms, 45 k-points): 20 s (bands at 32 k-points) and 59 s (bands at 79 k-points) on 4 vCPUs (Intel Xeon).", "r²SCAN+SOC single point with band energies (7 atoms, 45 k-points, with a search for the band edges over many further k-points): 6.5 min on 16 vCPUs (Intel Xeon).", "Together these used 1.9 vCPU-hours."]}}